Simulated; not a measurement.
{"formula": "MgZrPt2", "space_group": "Fm-3m", "property": "optical response and colour of a metal", "method": {"name": "r²SCAN", "program": "dft", "known_error": "In our tests on 21 metals, its reflectance near 633 nm missed the measured one by 4 percentage points in the median, but by 19 to 28 in copper, TiN and AuAl₂, and in an earlier test by 38 in VN."}, "notes": ["The spectrum is that of independent particles, without local fields or spin–orbit coupling. The free electrons' damping isn't calculated, but taken as 0.1 eV. The transitions between bands are smeared by 0.1 eV, and their lifetimes, which would smooth peaks and dips, are left out.", "A reflectance is a flat surface's at normal incidence, and the colour is that of its mirror reflection in daylight. They and ε are means over polarisations. The film is free-standing and has that mean ε, and the sunlight is AM1.5G. The sphere is far smaller than the wavelength, and a value for a range is a mean over photon energy. The dip is the lowest clear local minimum from 390 to 750 nm, and its place is only rough.", "The lowest plasmon is taken as the first energy at which ε₁ rises through zero with an ε₂ under 2, or under 5 if that zero is sharp. The strongest peak of energy loss can lie far higher. Over 8 eV ε₁ often grazes zero, so the plasmon can be many eV wide, and another zero could have counted. Its energy hasn't been tested against measurement."], "values": {"unscreened_plasma_energy_of_free_electrons_eV": 6.6, "lowest_plasmon_eV": 12.21, "interband_onset_eV": null, "reflectance_percent": {"450 nm": 37, "550 nm": 36, "633 nm": 52, "650 nm": 57}, "permittivity_at_633_nm": {"ε1": -4.0, "ε2": 6.2}, "dip_in_reflectance": {"wavelength_nm": 400, "reflectance_percent": 32}, "interband_ε2": {"0.5 eV": 92, "0.75 eV": 38, "1 eV": 12, "1.25 eV": 6.8, "1.5 eV": 5.2, "2 eV": 5.7, "3 eV": 7.6, "5 eV": 13}, "plasmonic_quality_−ε1/ε2_at_633_nm": 0.64, "colour_CIELAB": {"L*": 69, "a*": 10, "b*": 3, "C*": 11}, "sunlight_absorbed_by_an_opaque_piece_percent": 34, "daylight_through_a_10_nm_film_percent": 50, "absorption_of_a_small_sphere_in_water_um2_per_um3": {"400 to 700 nm": 26, "700 to 1350 nm": 4.7}, "mean_interband_ε2_from_800_to_2500_nm": 25}, "structure": {"cell": {"a": 6.518}, "sites": [["Mg", "4a", 0, 0, 0], ["Zr", "4b", 0.5, 0.5, 0.5], ["Pt", "8c", 0.25, 0.25, 0.25]], "relaxed_in": "r²SCAN", "starting_structure": "a calculated one from the Alexandria database"}, "ground_state": {"method": "r²SCAN", "program": "dft", "energy_above_hull_meV_per_atom": 26, "magnetic_order": "none"}, "notes_on_the_results": {"notes": ["The mean ε₁ first rises through zero at 2.25 eV, but with an ε₂ of 7.1 that is too damped to count as a plasmon. The lowest zero that is sharp, or has little loss, is the plasmon at 12.21 eV.", "Up to 8 eV, the mean ε₂ of the transitions between bands has a local peak of 13 at 5.0 eV. It is already over 1 at 0.3 eV, the lowest energy that is looked at, so no onset is given. A clear window, in which it stays under 1 just above the plasmon, is looked for only where the plasmon lies under 5 eV.", "Between 0.5 and 5 eV, a small sphere of it in water absorbs with its most prominent peak at 1.99 eV, where its cross-section for each volume is 34 μm² per μm³ and ε is −3.4 + 6.2i. The sphere's plasmon needs ε₁ near −3.5 and a small ε₂."]}, "run_times": {"this_property": ["r²SCAN single point with independent-particle optics (4 atoms, 1,024 k-points, 68 bands, k·p interpolation between the k-points): 23 s on 4 vCPUs (AMD EPYC)."]}}